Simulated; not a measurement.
{"formula": "K7BaY2B15O30", "space_group": "R32", "property": "Bader charges", "method": {"name": "r²SCAN, with Bader's analysis of the density", "program": "our DFT code", "known_error": "In our tests on over 100 crystals, our DFT code's and VASP's mean charges of an element differed by 0.01 e in the median, and by about 0.3 e at most, in perchlorates, where our DFT code's match a calculation with all the electrons."}, "notes": ["Sites are numbered by element in the order of the structure's list, and are given only where an element's atoms differ by 0.05 e or more.", "A Bader charge is not an oxidation state: in a salt it's usually smaller, and in an alloy it also counts how the atoms share the space.", "Our own script averages the atoms' charges, and gives any maximum of the density on a bond between two like atoms of a non-metal or metalloid to those atoms.", "The remaining notes are on the crystal's structure and ground state.", "The gap in r²SCAN is typically 20 to 30% too narrow, by our tests."], "values": {"mean_charges_e": {"K": 0.88, "Ba": 1.67, "Y": 2.34, "B": 2.41, "O": -1.62}, "charges_of_unlike_sites_e": {"O1": -1.64, "O2": -1.65, "O3": -1.64, "O4": -1.59, "O5": -1.59}, "mean_basin_volumes_Å3": {"K": 20.8, "Ba": 26.9, "Y": 12.9, "B": 1.6, "O": 17.4}}, "structure": {"cell": {"a": 13.005, "c": 15.849}, "sites": [["K", "3a", 0, 0, 0], ["K", "9d", 0.4888, 0, 0], ["K", "9e", 0.4656, 0, 0.5], ["Ba", "3b", 0, 0, 0.5], ["Y", "6c", 0, 0, 0.2685], ["B", "9d", 0.7484, 0, 0], ["B", "18f", 0.0795, 0.544, 0.2874], ["B", "18f", 0.1006, 0.8711, 0.1297], ["O", "18f", 0.005, 0.8167, 0.0756], ["O", "18f", 0.0082, 0.4746, 0.2203], ["O", "18f", 0.0364, 0.5974, 0.3406], ["O", "18f", 0.0367, 0.1455, 0.6314], ["O", "18f", 0.0639, 0.1671, 0.1955]], "relaxed_in": "r²SCAN", "starting_structure": "a measured one from the Crystallography Open Database"}, "ground_state": {"method": "r²SCAN", "program": "our DFT code", "energy_above_hull_meV_per_atom": 4, "magnetic_order": "none"}, "notes_on_the_results": {"notes": ["The basins leave out 4% of the cell, where the density is under 0.001 electrons per bohr³."]}, "run_times": {"this_property": ["Our DFT code, r²SCAN single point with Bader charges (55 atoms, 54 k-points): 37 s on 16 vCPUs (AMD EPYC)."]}}